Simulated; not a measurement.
{"formula": "Ta3O2", "space_group": "Aem2", "property": "optical response and colour of a metal", "method": {"name": "r²SCAN", "program": "dft", "known_error": "In our tests on 21 metals, its reflectance near 633 nm missed the measured one by 4 percentage points in the median, but by 19 to 28 in copper, TiN and AuAl₂, and in an earlier test by 38 in VN."}, "notes": ["The spectrum is that of independent particles, without local fields or spin–orbit coupling. The free electrons' damping isn't calculated, but taken as 0.1 eV. The transitions between bands are smeared by 0.1 eV, and their lifetimes, which would smooth peaks and dips, are left out.", "A reflectance is a flat surface's at normal incidence, and the colour is that of its mirror reflection in daylight. They and ε are means over polarisations. The film is free-standing and has that mean ε, and the sunlight is AM1.5G. The sphere is far smaller than the wavelength, and a value for a range is a mean over photon energy."], "caution": "Some of these results are doubtful; see the notes after them.", "structure": {"cell": {"a": 6.854, "b": 15.529, "c": 5.346}, "sites": [["Ta", "4c", 0.0099, 0.25, 0], ["Ta", "4c", 0.3525, 0.25, 0.2763], ["Ta", "8d", 0.1146, 0.0933, 0.2586], ["Ta", "8d", 0.2926, 0.1518, 0.7396], ["O", "8d", 0.166, 0.0381, 0.8887], ["O", "8d", 0.4079, 0.1175, 0.3617]], "relaxed_in": "r²SCAN", "starting_structure": "a calculated one from the Open Quantum Materials Database"}, "values": {"unscreened_plasma_energy_of_free_electrons_eV": null, "polarisation_of_plasmon_and_onset": "none, as they are those of the mean ε", "lowest_plasmon_eV": null, "interband_onset_eV": null, "reflectance_percent": {"450 nm": 45, "550 nm": 50, "633 nm": 51, "650 nm": 51}, "permittivity_at_633_nm": {"ε1": 11, "ε2": 23}, "interband_ε2": {"0.5 eV": 14, "0.75 eV": 10, "1 eV": 12, "1.25 eV": 15, "1.5 eV": 19, "2 eV": 23, "3 eV": 14, "5 eV": 6.9}, "colour_CIELAB": {"L*": 76, "a*": 0, "b*": 5, "C*": 5}, "sunlight_absorbed_by_an_opaque_piece_percent": 52, "daylight_through_a_10_nm_film_percent": 22, "width_of_hyperbolic_range_eV": 0.0, "absorption_of_a_small_sphere_in_water_um2_per_um3": {"400 to 700 nm": 12, "700 to 1350 nm": 2.6}, "mean_interband_ε2_from_800_to_2500_nm": 14}, "ground_state": {"method": "r²SCAN", "program": "dft", "energy_above_hull_meV_per_atom": 85, "magnetic_order": "none"}, "notes_on_the_results": {"notes": ["In this method it is a semimetal, whose few free carriers depend on how the Fermi level is smeared. Their plasma energy comes out about 0.9 eV (0.8 along a, 0.9 along b and 1.0 along c), which is too rough to count as a value, and the plasmon gets none either.", "Up to 8 eV, the mean ε₂ of the transitions between bands has a local peak of 24 at 1.8 eV. It is already over 1 at 0.3 eV, the lowest energy that is looked at, so no onset is given.", "At 633 nm, depending on the polarisation, it reflects 56% along a, 48% along b and 50% along c, a contrast of 8 points.", "The absorption of a small sphere of it in water has no strong, clear peak between 0.5 and 5 eV, but rises to 50 μm² per μm³ by 5 eV. The sphere's plasmon needs ε₁ near −3.5 and a small ε₂.", "From 7.07 eV to 7.95 eV, ε₁ is negative for one polarisation and positive for another, and that is the widest of several such stretches. But to count as hyperbolic it has to be larger in size than ε₂ in both, and no such range is 0.05 eV wide. Within that stretch it comes nearest at 7.34 eV, where ε is 0.94 + 7.2i along a, −0.10 + 7.9i along b and −1.2 + 8.5i along c.", "The remaining notes are on the crystal's structure and ground state.", "The ground state's bands, in r²SCAN, touch or overlap only slightly, and that functional can close a real gap."]}, "run_times": {"this_property": ["r²SCAN single point with independent-particle optics (20 atoms, 216 k-points, 108-point k-mesh for the optics, 251 bands, k·p interpolation between the k-points): 64 s on 16 vCPUs (AMD EPYC)."]}}